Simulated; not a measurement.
{"formula": "Pd2PtSb4", "space_group": "C2/m", "property": "electric field gradients and quadrupole couplings", "method": {"name": "r²SCAN", "program": "our DFT code", "known_error": "These runs use's own PAW data, which differ from the ground state's."}, "notes": ["The gradients are for atoms at rest. Vzz is the tensor's principal value of largest size. A coupling is the size of eQVzz/h, for the isotope's tabulated quadrupole moment Q (Stone, IAEA, INDC(NDS)-0833, 2021). A site's number counts its element's sites in the structure's order.", "Spin–orbit coupling is left out, which can move the gradients at and beside Pt and Sb. In our tests it moved some heavy elements' by next to nothing, and Bi's in Bi₂Se₃ by over half.", "We haven't compared a gradient at Pt with measurement, so the known error doesn't cover it."], "caution": "Some of these results are doubtful; see the notes after them.", "structure": {"cell": {"a": 12.599, "b": 4.12, "c": 6.881, "beta": 119.72}, "sites": [["Pd", "4i", 0.2686, 0, 0.2919], ["Pt", "2a", 0, 0, 0], ["Sb", "4i", 0.1084, 0, 0.4565], ["Sb", "4i", 0.3645, 0, 0.0168]], "relaxed_in": "r²SCAN", "starting_structure": "a calculated one from the Alexandria database"}, "values": {"sites": {"Pd": {"Vzz_1e21_V_per_m2": -1.58, "asymmetry": 0.83, "isotope": "105Pd", "quadrupole_coupling_size_MHz": 25.2, "highest_NQR_line_MHz": 6.84}, "Pt": {"Vzz_1e21_V_per_m2": -3.71, "asymmetry": 0.82, "Vzz_axis": "along b"}, "Sb1": {"Vzz_1e21_V_per_m2": -8.89, "asymmetry": 0.49, "isotope": "121Sb", "quadrupole_coupling_size_MHz": 117, "highest_NQR_line_MHz": 33.6}, "Sb2": {"Vzz_1e21_V_per_m2": 8.5, "asymmetry": 0.3, "isotope": "121Sb", "quadrupole_coupling_size_MHz": 112, "highest_NQR_line_MHz": 32.9}}}, "ground_state": {"method": "r²SCAN", "program": "our DFT code", "energy_above_hull_meV_per_atom": 84, "magnetic_order": "none"}, "notes_on_the_results": {"notes": ["By Löwdin's projections in our DFT code, Pt's d orbitals hold 9.03 electrons, and dxy + dx²−y² − (dxz + dyz)/2 − dz² is +0.01, with z along the axis of Vzz. These counts move charge from anions to cations, so they compare only between sites with like neighbours, and to about 0.03 electron. A positive imbalance makes Vzz more positive, but uneven p orbitals, which aren't counted, often outweigh it.", "The gradient at Pd and Pt is what is left of large parts that cancel. In our repeats of gradients over 0.3 × 10²¹ V/m² that passed our other checks, our DFT code's and VASP's sizes differed by over a quarter at 3 of 36 sites of Pd.", "At Pd, Sb1 and Sb2, a coarser mesh of k-points may change the gradient by up to a quarter, or by 0.04 × 10²¹ V/m² where it is small.", "Where the asymmetry is near 1, Vzz's sign and axis say little."]}, "run_times": {"this_property": ["Our DFT code, r²SCAN single point with electric field gradients (7 atoms, 2,800 k-points): 91 s on 16 vCPUs (Intel Xeon).", "Our DFT code, r²SCAN single point with electric field gradients on a coarser k-mesh as a check (7 atoms, 1,296 k-points): 1.9 min on 4 vCPUs (Intel Xeon).", "Our DFT code, r²SCAN single point (7 atoms, 560 k-points): 39 s on 4 vCPUs (AMD EPYC).", "Together these used 35 vCPU-minutes."]}}